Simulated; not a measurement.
{"formula": "C11H12N2O", "space_group": "P2_1", "property": "refractive index and optical absorption", "method": {"name": "r²SCAN+rVV10 by independent particles, moved to HSE06's gap, without excitons, local fields, phonons or spin–orbit coupling", "program": "dft", "known_error": "In our tests on three crystals of molecules or rare-gas atoms the refractive index was 6 to 9% too high, partly because their relaxed cells are denser than the measured ones."}, "notes": ["Local fields, which are strong in a molecule or a molecular ion, would lower the index most along its bonds, and can halve the birefringence, though they hardly changed a carbonate's.", "The onsets rest on HSE06's gap, which is too narrow in such crystals, and leave out excitons, which lower a real edge and so take back much of that error, or reverse it. In our two tests, that gap lay 0.3 and 0.4 eV above the measured edge of absorption.", "Coordinates of k are in the reciprocal axes of the conventional cell.", "The remaining notes are on the crystal's structure and ground state.", "In a crystal of molecules, the gap in r²SCAN+rVV10 was typically 35 to 45% narrower than by G₀W₀ in our tests."], "structure": {"cell": {"a": 6.262, "b": 7.551, "c": 9.883, "beta": 103.42}, "sites": [["C", "2a", 0.0452, 0, 0.3861], ["C", "2a", 0.042, 0.9076, 0.9304], ["C", "2a", 0.0455, 0.9695, 0.7983], ["C", "2a", 0.1567, 0.4553, 0.7211], ["C", "2a", 0.2456, 0.0541, 0.339], ["C", "2a", 0.2264, 0.8278, 0.0139], ["C", "2a", 0.2365, 0.9519, 0.75], ["C", "2a", 0.3816, 0.1802, 0.444], ["C", "2a", 0.4087, 0.1136, 0.5899], ["C", "2a", 0.4169, 0.812, 0.9651], ["C", "2a", 0.423, 0.874, 0.8338], ["H", "2a", 0.0982, 0.5313, 0.267], ["H", "2a", 0.1064, 0.4236, 0.0319], ["H", "2a", 0.1239, 0.339, 0.7796], ["H", "2a", 0.1998, 0.1125, 0.2353], ["H", "2a", 0.2018, 0.5633, 0.7958], ["H", "2a", 0.2238, 0.7767, 0.1158], ["H", "2a", 0.2943, 0.4254, 0.675], ["H", "2a", 0.2987, 0.3092, 0.4392], ["H", "2a", 0.3372, 0.9324, 0.3299], ["H", "2a", 0.4293, 0.3613, 0.2043], ["H", "2a", 0.44, 0.2473, 0.971], ["H", "2a", 0.4544, 0.7017, 0.5729], ["O", "2a", 0.432, 0.652, 0.3164], ["N", "2a", 0.0415, 0.9821, 0.5145], ["N", "2a", 0.239, 0.0122, 0.6137]], "relaxed_in": "r²SCAN+rVV10", "starting_structure": "a measured one from the Crystallography Open Database"}, "values": {"refractive_index_at_long_wavelengths": 1.75, "electronic_permittivity": 3.05, "refractive_index_at_589_nm": 1.79, "refractive_index_at_589_nm_by_polarisation": {"along b": 1.62, "along a": 1.83, "perpendicular to the ab plane": 1.9}, "birefringence_at_long_wavelengths": 0.251, "birefringence_at_589_nm": 0.279, "abbe_number": 26, "onset_of_direct_absorption_at_1_per_μm_eV": 4.51, "onset_above_band_gap_eV": 0.02, "onset_of_direct_absorption_at_10_per_μm_eV": 4.67, "direct_absorption_at_589_nm_per_μm": 0, "efficiency_of_an_ideal_solar_cell_0.5_μm_thick_by_direct_absorption_percent": 0.0}, "ground_state": {"method": "r²SCAN+rVV10", "program": "dft", "energy_above_hull_meV_per_atom": 197, "magnetic_order": "none"}, "notes_on_the_results": {"notes": ["Every transition is moved up by 0.91 eV, which makes the least direct gap 4.50 eV, as in HSE06. That is also its band gap.", "The transition across r²SCAN+rVV10's least direct gap, at the zone-boundary point k = (0.5, 0, −0.5), is weak: its Kane energy 2|p|²/m is 0.08 eV, as a mean over polarisations. The first transition at that point whose mean Kane energy is 1 eV or more lies 0.60 eV higher.", "Some polarisation reaches 1 per μm at 4.50 eV, and at 4.59 eV all of them do, a spread of 0.09 eV. The first polarisation lies along b and the last at 26° from c, 90° apart.", "Up to 11 eV, the mean ε₂, smoothed by 0.1 eV, has peaks of 1.5 at 4.8 eV, 3.6 at 5.4 eV, 4.7 at 6.2 eV and 1.0 at 8.4 eV.", "The remaining notes are on the crystal's structure and ground state.", "Its volume ends 8% smaller than in the measured structure from which it began. The calculation leaves out thermal and zero-point expansion."]}, "run_times": {"this_property": ["HSE06 single point with band energies (52 atoms, 12 k-points, bands at 7 k-points): 23 s on 16 vCPUs (AMD EPYC).", "r²SCAN+rVV10 single point with independent-particle optics (52 atoms, 40 k-points, 189 bands, k·p interpolation between the k-points): 44 s on 16 vCPUs (AMD EPYC).", "r²SCAN+rVV10 single point with independent-particle optics (52 atoms, 40 k-points, 1 k-point for the optics, 76 empty bands): 37 s on 16 vCPUs (AMD EPYC).", "Together these used 28 vCPU-minutes."]}}